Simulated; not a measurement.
{"formula": "Cs2OsCl6", "space_group": "I4/mmm", "property": "band gap", "method": {"name": "HSE06, without phonons or spin–orbit coupling", "program": "dft", "known_error": "In our one test on a magnet of a 4d or 5d metal HSE06's gap was about 2 eV wider than the measured one, and in 44 magnetic insulators of 3d metals it missed by 0.7 eV on average."}, "notes": ["Whether the gap is direct is judged in the zone of the magnetic cell, which is 4 times as large as the crystal's primitive cell and folds its bands.", "Spin–orbit coupling, which is left out, may change this gap.", "The remaining notes are on the crystal's structure and ground state.", "The magnetic orders were compared without spin–orbit coupling, which is strong on Os, and can change which is lowest.", "r²SCAN+rVV10 can choose the wrong magnetic order, or give one to a crystal that really has none."], "caution": "The crystal's structure or ground state is in some doubt; see the notes after the results.", "values": {"band_gap_eV": 1.6, "gap_type": "direct", "least_direct_gap_eV": 1.6, "band_gap_with_spin_orbit_eV": null}, "structure": {"cell": {"a": 7.111, "c": 10.281}, "sites": [["Cs", "4d", 0, 0.5, 0.25], ["Os", "2a", 0, 0, 0], ["Cl", "4e", 0, 0, 0.2296], ["Cl", "8h", 0.2326, 0.2326, 0]], "relaxed_in": "r²SCAN+rVV10", "starting_structure": "a calculated one from the Open Quantum Materials Database"}, "ground_state": {"method": "r²SCAN+rVV10", "program": "dft", "energy_above_hull_meV_per_atom": 0, "band_gap_eV": 0.4, "band_gap_with_spin_orbit_eV": 0.45, "magnetic_order": "antiferromagnetic"}, "notes_on_the_results": {"notes": ["HSE06 with spin–orbit coupling isn't set up here for magnets. The change that the coupling makes in r²SCAN+rVV10 would leave a gap of 1.65 eV, but what it does to this partly filled shell there needn't hold in HSE06.", "The remaining notes are on the crystal's structure and ground state.", "By the formula's charges, its Os has four 5d electrons, and in an octahedron spin–orbit coupling usually leaves such an ion with no moment (J = 0). So the real crystal may well have no moments on Os, and no order of them. In our tests K₂OsBr₆ and Ba₂YIrO₆ kept their moments even with the coupling, though both are really non-magnetic (Warzanowski et al., doi:10.1103/PhysRevB.108.125120, 2023; and Hammerath et al., arXiv:1707.06027, 2017)."]}, "run_times": {"this_property": ["HSE06 single point with band energies (36 atoms, 6 k-points, bands at 6 k-points, spin-polarised): 1.7 min on 32 vCPUs (Intel Xeon)."]}}